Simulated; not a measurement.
{"formula": "Ag2HgGeTe2S2", "space_group": "Fmm2", "property": "Seebeck coefficient against doping and temperature", "of": {"carriers": "holes"}, "method": {"name": "Boltzmann equation at a constant relaxation time, on HSE06's bands with spin–orbit coupling, as our own script fitted them to its levels and r²SCAN's", "program": "The DFT code and BoltzTraP2 26.3.1", "known_error": "In our tests on five undoped semimetals at 300 K, it had the wrong sign in two, and missed the measured coefficients by 8 to 79 μV/K, while it gave another, Fe₂VAl, a false gap of about 1 eV. In later tests with the DFT code on ScAs and WSi₂, whose bands overlap by over 1 eV, it had the right signs, and missed their small coefficients by up to 7 μV/K. In our tests on 16 doped crystals with gaps under 1 eV in r²SCAN, it missed 66 measured coefficients by 20 μV/K in the median, and nine in ten by under 70."}, "notes": ["BoltzTraP2 interpolated the bands from 332 k-points that symmetry leaves distinct, and misses further points near the edges by about 2 meV.", "The undoped values hang on the gap, and the coefficient above all on the assumption that electrons and holes have the same relaxation time. At 300 K they hold only for a perfect crystal, since a real one's defects can outnumber so few carriers.", "Each mass is that of one parabolic band with as many holes and the same conductivity or Seebeck coefficient. Those are of the holes alone, and count the undoped crystal's own among them.", "While one sign of carrier conducts, the coefficient depends on how the relaxation time changes with energy, and not on its length. The second set of values has scattering in proportion to the density of states, which in doped crystals missed measurements by more, nearly always falling short, and sometimes had the wrong sign.", "Doping only moves the Fermi level in the static crystal's bands, which is crude at 10²¹ per cm³. Phonon drag and polarons are left out, and whether the crystal can be so doped or so heated isn't calculated.", "The remaining notes are on the crystal's structure and ground state.", "r²SCAN+rVV10 puts Cu's and Ag's filled d levels too high, so such a compound's gap is typically 0.6 to 1.1 eV too narrow, and can close."], "caution": "Some of these results are doubtful; see the notes after them.", "structure": {"cell": {"a": 8.329, "b": 8.748, "c": 11.895}, "sites": [["Ag", "8b", 0.25, 0.25, 0], ["Hg", "4a", 0, 0, 0.2274], ["Ge", "4a", 0, 0, 0.7073], ["Te", "8c", 0, 0.2281, 0.8454], ["S", "8d", 0.2225, 0, 0.6]], "relaxed_in": "r²SCAN+rVV10", "starting_structure": "a calculated one from the Open Quantum Materials Database"}, "values": {"net_doping_per_cm3": [1e+18, 1e+19, 1e+20, 1e+21], "seebeck_coefficient_microvolt_per_K": {"300 K": [501, 308, 155, 55], "600 K": [363, 435, 253, 92], "900 K": [-86, 319, 299, 119]}, "seebeck_coefficient_with_scattering_by_density_of_states_microvolt_per_K": {"300 K": [413, 221, 65, 52], "600 K": [-371, 246, 158, 76], "900 K": [-244, -257, 169, 97]}, "seebeck_coefficient_by_axis_microvolt_per_K": {"a": {"300 K": [508, 315, 161, 56], "600 K": [532, 444, 259, 94], "900 K": [157, 430, 305, 120]}, "b": {"300 K": [474, 281, 122, 27], "600 K": [-13, 375, 203, 56], "900 K": [-284, -20, 243, 88]}, "c": {"300 K": [471, 280, 134, 67], "600 K": [-158, 397, 243, 102], "900 K": [-291, -75, 287, 128]}}, "conductivity_over_relaxation_time_1e18_per_ohm_m_s": {"300 K": [0.049, 0.49, 4.6, 38], "600 K": [0.06, 0.43, 4.2, 36], "900 K": [0.42, 0.5, 3.8, 34]}, "conductivity_over_relaxation_time_by_axis_1e18_per_ohm_m_s": {"a": {"300 K": [0.12, 1.2, 11, 100], "600 K": [0.13, 1.1, 11, 97], "900 K": [0.57, 1.2, 10, 91]}, "b": {"300 K": [0.022, 0.21, 1.7, 7.0], "600 K": [0.032, 0.14, 1.2, 6.4], "900 K": [0.4, 0.22, 0.93, 5.8]}, "c": {"300 K": [0.0082, 0.079, 0.63, 4.5], "600 K": [0.019, 0.06, 0.54, 4.6], "900 K": [0.29, 0.14, 0.5, 4.4]}}, "undoped_seebeck_coefficient_microvolt_per_K": {"300 K": -432, "600 K": -205, "900 K": -140}, "undoped_seebeck_coefficient_with_scattering_by_density_of_states_microvolt_per_K": {"300 K": -728, "600 K": -358, "900 K": -231}, "undoped_seebeck_coefficient_by_axis_microvolt_per_K": {"a": {"300 K": -28, "600 K": 66, "900 K": 77}, "b": {"300 K": -649, "600 K": -366, "900 K": -289}, "c": {"300 K": -724, "600 K": -391, "900 K": -291}}, "undoped_conductivity_over_relaxation_time_1e18_per_ohm_m_s": {"300 K": 0.00032, "600 K": 0.063, "900 K": 0.46}, "undoped_conductivity_over_relaxation_time_by_axis_1e18_per_ohm_m_s": {"a": {"300 K": 0.00037, "600 K": 0.073, "900 K": 0.57}, "b": {"300 K": 0.00035, "600 K": 0.066, "900 K": 0.48}, "c": {"300 K": 0.00025, "600 K": 0.049, "900 K": 0.34}}, "undoped_carriers_of_each_sign_per_cm3": {"300 K": 1300000000000000.0, "600 K": 2.8e+17, "900 K": 2.4e+18}, "fermi_level_below_the_valence_band_top_eV": {"300 K": [-0.08, -0.02, 0.07, 0.22], "600 K": [-0.23, -0.11, 0.02, 0.21], "900 K": [-0.33, -0.23, -0.05, 0.2]}, "conductivity_mass_in_electron_masses": {"300 K": [0.58, 0.58, 0.61, 0.75], "600 K": [0.66, 0.66, 0.68, 0.79], "900 K": [0.73, 0.73, 0.74, 0.83]}, "seebeck_mass_in_electron_masses": {"300 K": [1.1, 1.1, 1.4, 1.9], "600 K": [1.5, 1.5, 1.6, 1.6], "900 K": [1.6, 1.6, 1.6, 1.5]}, "highest_power_factor_over_relaxation_time_1e10_W_per_m_K2_s": {"300 K": 16, "600 K": 38, "900 K": 54}, "doping_at_that_power_factor_per_cm3": {"300 K": 4e+20, "600 K": 4e+20, "900 K": 5e+20}, "seebeck_coefficient_at_that_power_factor_microvolt_per_K": {"300 K": 96, "600 K": 148, "900 K": 166}, "with_a_coefficient_of_at_least_100_microvolt_per_K": {"highest_power_factor_over_relaxation_time_1e10_W_per_m_K2_s": {"300 K": 16}, "doping_at_that_power_factor_per_cm3": {"300 K": 4e+20}, "seebeck_coefficient_at_that_power_factor_microvolt_per_K": {"300 K": 100}}, "gap_of_these_bands_eV": 0.43}, "ground_state": {"method": "r²SCAN+rVV10", "program": "dft", "energy_above_hull_meV_per_atom": 71, "magnetic_order": "none"}, "notes_on_the_results": {"notes": ["The bands are r²SCAN's, corrected by a fit to HSE06's own levels at 53 k-points. Near the edges the fit misses a point that is left out of it by about 6 meV, on average.", "The bands have a gap of 0.43 eV, against an overlap of 0.02 eV in r²SCAN with spin–orbit coupling. HSE06 was made self-consistent on a thin k-mesh, which can widen a narrow gap by about 0.05 eV.", "Within 0.3 eV of their top, the valence bands have maxima at the zone-boundary point k = (1, 0, 0) (one valley) and at a point near k = (0, 0.06, 0) (one valley, in one spin–orbit branch, 0.09 eV lower). Here k is in the reciprocal axes of the conventional cell. Valleys with a barrier of under 15 meV between them count as one. Where the coupling parts the spins, a valley that is named for a point may lie beside it.", "If the real crystal has a gap, even HSE06 may leave it too narrow or closed, since the structure was relaxed without one, which can move the bonds that set it.", "The undoped crystal's own electrons and holes change the coefficient by 10 μV/K or more up to 10¹⁸ per cm³ at 600 K and up to 10¹⁹ at 900 K, and the second set's often at heavier doping and lower temperature too. Those values, of which some even have their sign reversed, hang on the gap, and on giving electrons and holes the same relaxation time.", "The values without an axis are for grains of all orientations side by side. It can conduct under 5% as well along c as it does at best, so the coefficient there is of little use, and a few carriers of the other sign can set it.", "The highest power factor is sought among the dopings of 10¹⁷ to 10²¹ per cm³ that give the coefficient the carriers' own sign, and leave the Fermi level within 0.5 eV of the gap. At 300 K its coefficient is under 100 μV/K in size, so the carriers' own conduction of heat would leave a poor thermoelectric."]}, "run_times": {"this_property": ["r²SCAN single point, 2 runs (8 atoms): 8 s (45 k-points) and 30 s (432 k-points) on 4 vCPUs (AMD EPYC).", "r²SCAN single point with band energies, 2 runs (8 atoms, 200 k-points): 21 s (bands at 193 k-points) and 31 s (bands at 601 k-points) on 16 vCPUs (AMD EPYC).", "r²SCAN single point with band energies (8 atoms, 200 k-points, bands at 8 k-points): 18 s on 4 vCPUs (AMD EPYC).", "r²SCAN+SOC single point with band energies, 6 runs (8 atoms, 245 k-points): from 20 s (bands at 7 k-points) to 52 s (bands at 96 k-points) on 16 vCPUs (AMD EPYC), summing to 3.6 min.", "Gaussian-process model of a hybrid's correction to the bands, 4 runs: 1 to 2 s each on 4 vCPUs (AMD EPYC), summing to 6 s.", "HSE06+SOC single point with band energies, 3 runs (8 atoms, 16 k-points, light settings): from 2.2 min (bands at 14 k-points) to 3.0 min (bands at 18 k-points) on 16 vCPUs (AMD EPYC), summing to 7.4 min.", "BoltzTraP2, band interpolation and Boltzmann transport (8 atoms, 10 bands, 332 irreducible k-points): 16 s on 4 vCPUs (AMD EPYC).", "BoltzTraP2, band interpolation and search for valleys (8 atoms, 10 bands, 332 irreducible k-points): 12 s on 4 vCPUs (AMD EPYC).", "Together these used 3.3 vCPU-hours."]}}